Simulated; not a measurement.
{"formula": "BaF4", "space_group": "P2_1/m", "property": "electric field gradients and quadrupole couplings", "method": {"name": "r²SCAN", "program": "dft", "known_error": "In our tests on 74 crystals, 83 quadrupole couplings of various elements lay typically 10% from the measured ones, and within 25% four times in five, though small ones can be far off."}, "notes": ["The gradients are for atoms at rest. Vzz is the tensor's principal value of largest size. A coupling is the size of eQVzz/h, for the isotope's tabulated quadrupole moment Q (Stone, IAEA, INDC(NDS)-0833, 2021). A site's number counts its element's sites in the structure's order.", "The remaining notes are on the crystal's structure and ground state.", "The gap of a halide in r²SCAN is typically 25 to 35% too narrow, by our tests."], "values": {"sites": {"Ba": {"Vzz_1e21_V_per_m2": -1.97, "asymmetry": 0.02, "Vzz_axis": "towards a neighbouring F", "isotope": "137Ba", "quadrupole_coupling_size_MHz": 11.3, "highest_NQR_line_MHz": 5.64}, "F1": {"Vzz_1e21_V_per_m2": 46.6, "asymmetry": 0.0}, "F2": {"Vzz_1e21_V_per_m2": 47.3, "asymmetry": 0.0}, "F3": {"Vzz_1e21_V_per_m2": 10.8, "asymmetry": 0.0}, "F4": {"Vzz_1e21_V_per_m2": 11.7, "asymmetry": 0.0}}}, "structure": {"cell": {"a": 4.569, "b": 4.696, "c": 6.552, "beta": 92.22}, "sites": [["Ba", "2e", 0.2491, 0.25, 0.2516], ["F", "2e", 0.1072, 0.25, 0.6792], ["F", "2e", 0.3976, 0.25, 0.8244], ["F", "2e", 0.7352, 0.25, 0.4928], ["F", "2e", 0.7657, 0.25, 0.0082]], "relaxed_in": "r²SCAN", "starting_structure": "a calculated one from the Open Quantum Materials Database"}, "ground_state": {"method": "r²SCAN", "program": "dft", "energy_above_hull_meV_per_atom": 12, "magnetic_order": "none"}, "notes_on_the_results": {"notes": ["The remaining notes are on the crystal's structure and ground state.", "The crystal's structure is within 0.1 Å of space group R-3m.", "The crystal's relaxation began in space group P-1 with 10 atoms in the primitive cell, and ended within 0.03 Å of the higher symmetry of space group P2_1/m."]}, "run_times": {"this_property": ["r²SCAN single point with electric field gradients (10 atoms, 256 k-points): 7 s on 16 vCPUs (AMD EPYC)."]}}